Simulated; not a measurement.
{"formula": "Na2Cd(SO4)2", "space_group": "C2/c", "property": "band gap", "method": {"name": "HSE06, without phonons or spin–orbit coupling, but for the values that name the coupling", "program": "dft"}, "notes": ["HSE06's band edges were sought on its k-mesh, at points where the ground state's bands lie at or near their edges, and where its own levels pointed to a narrower gap. So a place that symmetry doesn't fix is usually taken from those bands, and is only rough.", "Coordinates of k are in the reciprocal axes of the conventional cell."], "values": {"band_gap_eV": 6.0, "gap_type": "indirect", "valence_top_at": "near k = (0.75, 0, −0.53)", "conduction_bottom_at": "Γ", "least_direct_gap_eV": 6.24, "least_direct_gap_at": "Γ", "band_gap_with_spin_orbit_eV": 6.0}, "structure": {"cell": {"a": 10.005, "b": 8.211, "c": 8.606, "beta": 113.86}, "sites": [["Na", "8f", 0.1379, 0.0551, 0.436], ["Cd", "4e", 0, 0.5657, 0.25], ["S", "8f", 0.1895, 0.2866, 0.1883], ["O", "8f", 0.1157, 0.1283, 0.1336], ["O", "8f", 0.1363, 0.4106, 0.0524], ["O", "8f", 0.1497, 0.2288, 0.7527], ["O", "8f", 0.1587, 0.3461, 0.3348]], "relaxed_in": "r²SCAN", "starting_structure": "a measured one from the Crystallography Open Database"}, "ground_state": {"method": "r²SCAN", "program": "dft", "energy_above_hull_meV_per_atom": 0, "band_gap_eV": 4.79, "magnetic_order": "none"}, "notes_on_the_results": {"notes": ["Spin–orbit coupling doesn't change the gap in r²SCAN on this structure, and so is taken not to change HSE06's."], "on_the_method": {"known_error": "In our tests on crystals other than halides to which it gave 4 to 6 eV, HSE06 missed 14 measured band gaps by 0.4 eV on average, nearly always too narrow, and 28 edges of absorption by as much, either way."}}, "run_times": {"this_property": ["HSE06 single point with band energies (26 atoms, 18 k-points, bands at 5 k-points): 29 s on 16 vCPUs (AMD EPYC).", "r²SCAN+SOC single point with band energies (26 atoms, 32 k-points, with a search for the band edges over many further k-points): 25 s on 16 vCPUs (AMD EPYC).", "Together these used 14 vCPU-minutes.", "Of these, the runs added for a study of the band edges with spin–orbit coupling (methods run: r²SCAN+SOC) used 6.7 vCPU-minutes.", "A calculation may also rest on runs that weren't added for it."]}}